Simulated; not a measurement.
{"title": "Selective deposition: binding and first reactions of MoCl₅ [molybdenum pentachloride] on bare C54-TiSi₂(001)", "notation": "A star marks what is bound to the surface.", "series": [{"series": "Selective deposition: MoCl₅ [molybdenum pentachloride] on each surface", "what_changes": "the surface"}, {"series": "Selective deposition: each precursor on bare C54-TiSi₂(001)", "what_changes": "the precursor"}], "method": {"slab": "The slab was cut from the bulk crystal, with 4 atomic layers. The lowest 2 are held at the bulk's places. For this record DFT relaxed all but the 48 held atoms of the slab's 96 (Ti₃₂Si₆₄), in a periodic cell of 12.55 by 12.62 Å at 98° (1.57 nm²) that is 25 Å high.", "dft": "Plane-wave PAW DFT, with a cutoff of 510 eV (around which the plane waves fade out), a 3×3 mesh of k-points centred on Γ, Gaussian smearing of 0.2 eV and a dipole correction. Each gas is one molecule in a box, at the same cutoff. Structures were converged on r²SCAN+rVV10's own forces, to 0.03 eV/Å unless a doubt says otherwise, by our optimiser, in which a learned potential only chooses the next point. Each energy is then a single point with a search for lower electronic states, magnetic ones included. The values in optB88-vdW, rev-vdW-DF2 and RPBE are such single points on r²SCAN+rVV10's structures, and not those methods' own minima or saddles. RPBE has no dispersion term, so can put a state that dispersion binds, as it does a large adsorbed molecule, far too high.", "search_for_poses": "Poses of the whole molecule were proposed by the learned potential PET-MAD-S 1.6.0 and another learned potential, from 208 starts and by brief heating. DFT relaxed 6 of the lowest. The bound state is the lowest that stayed whole, of those and of the reactions' own starts, and a lower one may exist.", "search_for_reactions": "The sorts of reaction were chosen by rule, from the molecule's groups and the face's sites. Each was searched with the potential PET-MAD (PET-MAD-S 1.6, learned from r²SCAN without spin), with D3(BJ) added, from many docked starts at a few sites of each kind and from the lowest poses, by climbing from half-made bonds and by driving them. DFT followed the likeliest paths of the likeliest sorts, going by their tops and by how firmly their products are held. A product is its own path's, and a lower one may lie at another site. A saddle has a negative curvature in DFT, and was followed down on both sides. No barrier was searched for between the gas, the bound state and a path's own start. A lower path, or another reaction altogether, may exist.", "warnings": "The optimiser's points go through the program's interface for dynamics, which can warn of a trajectory's energy whenever the search jumps to an unrelated structure. A real change of electronic state at a given structure shows against its single point, and is then listed as a doubt.", "states": "All of these are r²SCAN+rVV10's, unless a key names another method. An atom's number is its place in the cell, and a bonded neighbour is any atom within about 1.3 times the sum of the covalent radii, which at a saddle can be a mere contact. Energies count from the surface before the step, with any arriving gas far away. An imaginary wavenumber is from DFT's curvature along a direction that the optimiser's model gave, so its size is a lower limit. Atoms' moments are Hirshfeld's. Where a molecule has no bound empty level, its LUMO is a state of its box. The dipole is the whole cell's, and is positive where its positive end is on top. Lists of vibrations hold the other atoms still, and so can give a smaller imaginary one. Positions are those of the molecule and the atoms that hold it, with the vacuum along +z."}, "known_errors": ["This method's transition states missed our check against measurements: r²SCAN+rVV10 put 18 of 19, mostly of small molecules on silicon and metals, lower against the gas than experiments do, and was off by 0.38 eV on average (76% of their mean size, or 3.7 decades in a rate at 250 °C), and rev-vdW-DF2 by 0.30 eV (59%). A second check judged r²SCAN+rVV10's mean errors by pass marks that we fixed beforehand. Its measurements are mostly of small molecules, and its desorptions mostly of weakly bound ones, near 200 K. The 55 free-energy barriers to desorption from metals were 22% off, mostly too high, which passes, but is no better than guessing one value for all (rev-vdW-DF2 was 30% off, mostly too low, and misses). Without Au and Ag r²SCAN+rVV10's error is 32%, which would miss. The 31 on bare oxides and graphite were 18% off, which passes (rev-vdW-DF2 was 29% off, and misses). The 20 prefactors of desorption were 1.5 decades off, mostly too high, which only just passes, but is no better than guessing one value for all. The 16 free-energy barriers to a first reaction on metals were 26% off, mostly too low, which misses (rev-vdW-DF2 was 26% off, mostly too low, and misses). The 14 free-energy barriers to a layer's decomposition on metals were 51% off, mostly too high, which misses, and is no better than guessing one value for all (rev-vdW-DF2 was 50% off, and misses). The worst was four times too high, in a perfect layer that left its fragments no free site, and 3 more layers gave no value. The 10 chances that a precursor reacts at a collision were 4.2 decades off, too high in 8, which misses, and is no better than guessing one value for all (rev-vdW-DF2 was 4.0 decades off, too high in 8, and misses). About half of those references are our estimates from the dose that saturates a face, whereas the calculation is for its best site. The 12 chances that H₂ or CH₄ reacts at a collision with a metal were 1.6 decades off, too high in 12, which passes (rev-vdW-DF2 was 1.0 decades off, too high in 10, and passes). The 43 full layers' densities were 27% off, which misses. On metals the outcome was right for 42 of 43 molecules that react on heating, and 18 of 27 that leave whole, which misses. Another 5 of its slowest cases hadn't ended. No rate was checked for a precursor of Mo, Ru or Hf, on a native oxide, or for any precursor on a layer.", "In r²SCAN+rVV10, 39 bound states moved by 0.02 eV on average (1% of the binding), and by 0.2 eV at most. The tops of 34 fastest reactions moved by 0.11 eV (11% of the barrier): four were lower by 0.1 to 0.5 eV, and three were higher, the worst by 0.8 and 1.2 eV. Once a slower reaction's top fell by 0.5 eV, which made it the fastest. Both searches share their potentials and their rules for sites, so they can miss the same path.", "Outside the rates, energies are electronic ones, extrapolated to no smearing, with no zero-point, thermal or entropy terms and no spin–orbit coupling. They hold for this slab and coverage, and the slab's size wasn't varied for this case.", "The face is one ideal slab, without steps, defects or impurities other than any that its description names, and it carries one such molecule in each cell.", "These are calculated steps on ideal slabs, and no forecast of whether or where a film grows, even where the methods agree. A rule that we built on such steps called 22 of 50 published cases of selective deposition rightly (44%), where always saying “no selectivity” gets 25.", "The TiSi₂(001) slab isn't in its lowest form. The values here count from the slab as it was prepared, unless they say otherwise. We didn't test whether a state has taken a lower form."], "binding": {"value": {"quantity": "adsorption energy, which is negative where it binds. With its sign turned it's the barrier to desorption, if none lies in the way of adsorption", "eV": {"r²SCAN+rVV10": -7.48, "optB88-vdW": -7.0, "rev-vdW-DF2": -7.02, "RPBE": -5.17}, "agreement": "The slab's 3 methods with dispersion agree on the sign, and span 0.48 eV, or 6% of r²SCAN+rVV10's value. RPBE, without dispersion, has the same sign as r²SCAN+rVV10."}, "relaxed_poses_above_the_lowest_in_r²SCAN+rVV10_eV": "0.00, 0.00, 0.12, 0.30 (it reacted), 0.40, 0.85. These are the relaxations' own energies, before any search for a lower magnetic state.", "held_by": "2 bonds between its Mo and the face's Si, 4 bonds between its Cl and the face's Ti and 2 bonds between its Cl and the face's Si", "shortest_distances_Å": {"its Mo to the face's Si": 2.5, "its Cl to the face's Ti": 2.34, "its Cl to the face's Si": 2.71}, "its_most_stretched_bond": "Mo–Cl, by 15%", "states": {"the surface alone": {"bonded_neighbours_Å": {"Si85": "Si62 2.43, Si89 2.51, Si94 2.72, Ti78 2.58, Ti53 2.61, Ti77 2.77, Ti75 2.86", "Si89": "Si65 2.43, Si85 2.51, Si83 2.72, Ti75 2.58, Ti54 2.61, Ti73 2.77, Ti78 2.86"}, "bader_charges_e": {"Si85": -0.66, "Si89": -0.66}, "work_function_eV": 3.84, "dipole_e_Å": 0.05}, "the free molecule": {"bonded_neighbours_Å": {"Mo97": "Cl102 2.22, Cl101 2.24, Cl98 2.24, Cl100 2.31, Cl99 2.31"}, "bader_charges_e": {"Mo97": 2.08}, "moments_muB": {"molecule": 1.0, "Mo97": 0.79}, "homo_lumo_gap_eV": {"r²SCAN+rVV10": 0.49}}, "the bound molecule": {"bonded_neighbours_Å": {"Si85": "Si62 2.44, Si94 2.64, Si89 2.65, Mo97 2.50, Ti53 2.55, Ti78 2.60, Ti77 2.72, Ti75 2.82, Cl99 2.71", "Si89": "Si65 2.44, Si83 2.64, Si85 2.65, Mo97 2.50, Ti54 2.55, Ti75 2.60, Ti73 2.72, Ti78 2.82, Cl100 2.71", "Mo97": "Cl101 2.38, Cl102 2.45, Cl98 2.45, Cl99 2.66, Cl100 2.66, Si85 2.50, Si89 2.50"}, "bader_charges_e": {"Si85": -0.38, "Si89": -0.38, "Mo97": 1.18, "sum over the atoms from the gas": -1.87}, "moments_muB": {"cell": 0.85, "Si85": -0.01, "Si89": -0.01, "Mo97": 0.92}, "work_function_eV": 5.18, "dipole_e_Å": -1.14}}, "vibrations": {"method": "r²SCAN+rVV10, harmonic, with imaginary wavenumbers written as negative", "moving_atoms": "Cl5MoSi2", "zero_point_energy_less_the_reactants_eV": 0.04, "wavenumbers_per_cm": [415, 357, 340, 306, 303, 293, 286, 257, 247, 244, 212, 209, 197, 157, 150, 148, 147, 125, 117, 117, 87, 74, 70, 61]}, "positions_Å": "Ti73 0.38 2.35 12.54; Ti75 -3.12 5.44 12.47; Ti77 -7.53 3.89 12.54; Ti78 -4.03 0.80 12.47; Si85 -4.90 3.25 12.38; Si89 -2.26 3.00 12.38; Mo97 -3.58 3.12 14.50; Cl98 -3.04 5.49 14.81; Cl99 -6.13 3.84 14.72; Cl100 -1.03 2.41 14.72; Cl101 -3.58 3.12 16.88; Cl102 -4.12 0.75 14.81"}, "reactions": [{"sort": "scission of its Mo–Cl bond", "equation": "MoCl₅ → MoCl₃* + Cl* + Cl*, in which further bonds part too", "reacting_bonds": {"where_the_path's_search_began": "with the molecule's Mo brought to a Si atom bonded to two Si and four Ti, and its Cl to a Ti atom bonded to eight Si and two Ti", "bonds_to_break": ["Mo97–Cl99"], "pairs_that_the_search_drew_together": ["Mo97–Si81", "Cl99–Ti77"]}, "outcome": "One saddle was found on the path.", "doubts": ["Some of these results are doubtful; see the notes after them."], "values": [{"quantity": "barrier, from the bound molecule to the highest saddle", "eV": {"r²SCAN+rVV10": 0.23, "optB88-vdW": 0.2, "rev-vdW-DF2": 0.21, "RPBE": 0.14}, "agreement": "The slab's 3 methods with dispersion span 0.03 eV, or 13% of r²SCAN+rVV10's value."}, {"quantity": "energy of the highest saddle, from the reactants apart", "eV": {"r²SCAN+rVV10": -7.25, "optB88-vdW": -6.8, "rev-vdW-DF2": -6.8, "RPBE": -5.03}, "agreement": "The slab's 3 methods with dispersion agree on the sign, and span 0.45 eV, or 6% of r²SCAN+rVV10's value. RPBE, without dispersion, has the same sign as r²SCAN+rVV10."}, {"quantity": "reaction energy with all the products on the surface, from the reactants apart", "eV": {"r²SCAN+rVV10": -7.87, "optB88-vdW": -7.43, "rev-vdW-DF2": -7.39, "RPBE": -5.79}, "agreement": "The slab's 3 methods with dispersion agree on the sign, and span 0.48 eV, or 6% of r²SCAN+rVV10's value. RPBE, without dispersion, has the same sign as r²SCAN+rVV10."}], "notes": ["In the potential, 10 of the 26 paths that were found reached the product with no saddle."], "states": [{"state": "the path's start", "is": "a minimum", "energy_eV": -7.36, "lengths_Å": {"Mo97–Cl99": 2.65, "Mo97–Si81": 2.51, "Cl99–Ti77": 2.59}, "bonded_neighbours_Å": {"Ti77": "8 Si at 2.59 to 2.84, Cl99 2.59", "Si81": "Si58 2.45, Si94 2.59, Si90 2.69, Mo97 2.51, Ti49 2.54, Ti74 2.61, Ti77 2.70, Ti73 2.84, Cl99 2.70", "Mo97": "Cl98 2.38, Cl102 2.45, Cl101 2.46, Cl99 2.65, Cl100 2.65, Si81 2.51, Si90 2.51", "Cl99": "Ti77 2.59, Mo97 2.65, Si81 2.70"}, "bader_charges_e": {"Ti77": 1.33, "Si81": -0.38, "Mo97": 1.18, "Cl99": -0.62, "sum over the atoms from the gas": -1.86}, "moments_muB": {"cell": 1.84, "Ti77": 0.01, "Si81": -0.01, "Mo97": 0.91, "Cl99": 0.01}, "work_function_eV": 5.17, "dipole_e_Å": -1.13, "other_bonds_since_the_reactants": "Ti73–Cl101, Ti74–Cl102, Ti80–Cl100, Si81–Cl99, Si85–Si91, Si90–Mo97 and Si90–Cl100 formed, and Si81–Si93 and Si82–Si94 parted"}, {"state": "the saddle", "is": "a saddle", "energy_eV": -7.25, "lengths_Å": {"Mo97–Cl99": 3.35, "Mo97–Si81": 2.53, "Cl99–Ti77": 2.36}, "imaginary_wavenumber_per_cm": 63, "bonded_neighbours_Å": {"Ti77": "Cl99 2.36, 8 Si at 2.61 to 2.87", "Si81": "Si58 2.46, Si94 2.58, Si90 2.70, Mo97 2.53, Ti49 2.56, Ti74 2.61, Ti77 2.74, Ti73 2.83", "Mo97": "Cl98 2.36, Cl101 2.45, Cl102 2.45, Cl100 2.53, Si90 2.51, Si81 2.53", "Cl99": "Ti77 2.36"}, "bader_charges_e": {"Ti77": 1.38, "Si81": -0.44, "Mo97": 1.18, "Cl99": -0.63, "sum over the atoms from the gas": -1.85}, "moments_muB": {"cell": 1.61, "Ti77": 0.01, "Si81": -0.01, "Mo97": 0.94, "Cl99": 0.0}, "work_function_eV": 5.1, "dipole_e_Å": -1.08, "other_bonds_since_the_reactants": "Ti73–Cl101, Ti74–Cl102, Ti80–Cl100 and Si90–Mo97 formed, and Si81–Si93 and Si82–Si94 parted"}, {"state": "the path's end", "is": "a minimum", "energy_eV": -7.87, "lengths_Å": {"Mo97–Cl99": 4.36, "Mo97–Si81": 2.4, "Cl99–Ti77": 2.25}, "bonded_neighbours_Å": {"Ti77": "Cl99 2.25, 8 Si at 2.63 to 2.89", "Si81": "Mo97 2.40, Si58 2.54, Si94 2.61, Si90 2.88, Si93 2.90, Ti49 2.58, Ti74 2.72, Ti77 2.74, Ti73 2.82", "Mo97": "Cl98 2.34, Cl102 2.45, Cl101 2.45, Si81 2.40, Si90 2.50", "Cl99": "Ti77 2.25"}, "bader_charges_e": {"Ti77": 1.42, "Si81": -0.43, "Mo97": 0.93, "Cl99": -0.61, "sum over the atoms from the gas": -2.12}, "moments_muB": {"cell": 1.24, "Ti77": 0.0, "Si81": -0.01, "Mo97": 1.51, "Cl99": 0.0}, "work_function_eV": 5.25, "dipole_e_Å": -1.21, "other_bonds_since_the_reactants": "Ti73–Cl101, Ti74–Cl102, Ti80–Cl100 and Si90–Mo97 formed, and Si82–Si94, Si84–Si96 and Mo97–Cl100 parted"}], "vibrations_at_its_top": {"method": "r²SCAN+rVV10, harmonic, with imaginary wavenumbers written as negative", "moving_atoms": "Cl5MoSi2", "zero_point_energy_less_the_reactants_eV": 0.04, "wavenumbers_per_cm": [406, 356, 339, 302, 298, 293, 278, 255, 253, 247, 243, 211, 210, 182, 149, 145, 135, 116, 87, 76, 72, 66, 53, -57]}, "positions_Å": {"the saddle": "Ti73 0.44 2.31 12.47; Ti74 4.04 -0.76 12.48; Ti77 4.91 3.87 12.55; Ti80 -0.40 -2.29 12.52; Si81 3.21 1.72 12.41; Si90 1.26 -0.16 12.33; Mo97 2.20 0.69 14.50; Cl98 2.31 0.83 16.85; Cl99 4.15 3.41 14.73; Cl100 0.73 -1.36 14.72; Cl101 0.37 2.29 14.82; Cl102 4.13 -0.79 14.82", "the path's end": "Ti73 0.45 2.33 12.50; Ti74 4.00 -0.76 12.50; Ti77 4.99 3.95 12.57; Ti80 -0.48 -2.39 12.58; Si81 3.23 1.85 12.48; Si90 1.24 -0.23 12.46; Mo97 2.27 0.88 14.45; Cl98 2.86 1.59 16.60; Cl99 5.21 4.08 14.81; Cl100 -0.52 -2.46 14.83; Cl101 0.26 2.24 14.84; Cl102 3.93 -0.88 14.84"}, "notes_on_the_results": {"doubts": ["By the path's start, Si81–Si93 and Si82–Si94 parted too. The energies include that.", "By the path's end, Ti80–Cl100 and Si90–Mo97 formed, and Si84–Si96 and Mo97–Cl100 parted too. The energies include that."]}}], "rates": {"about": "Rates are by transition-state theory, from each named method's energies on r²SCAN+rVV10's structures, with a value for each temperature. The spread is the range of the methods' logarithms. rev-vdW-DF2 and optB88-vdW are close kin, so their agreement shows little. Gases are ideal, with their translation, rigid rotation, symmetry number and spin. Calculated vibrations are r²SCAN+rVV10's harmonic ones, of the whole molecule and of the surface's light atoms that it engages. A small imaginary one counts as real, and any under 50 cm⁻¹ is raised to that. Every site is taken to cover 0.2 nm², to match the calculated one, to ignore its neighbours and to trap each molecule that strikes it while it's empty. Desorption follows from that by detailed balance. “At once” marks a constant over kT/h, about 10¹³ s⁻¹, where this theory fails and no spread is given. A reaction's rate is how fast an unreacted site is converted for good, if that were its only reaction. A product can fall back until its by-product leaves, or until a further step uses it up, which is assumed to take a second. Only the time that a site spends unreacted is counted, so a rate can exceed that step's. The rate includes the wait for a molecule, so it can't exceed the collisions, and methods that all reach that limit may still differ on the barrier. Tunnelling, other conformers and a weakly bound molecule's free gliding are left out, so the spread isn't the whole error. These are single steps on an ideal face, and not rates of growth.", "celsius": [150, 250, 350, 450], "gas_pressure_Pa": 10, "log10_collisions_with_a_site_per_second": [4.2, 4.1, 4.1, 4.1], "the_whole_molecule": {"vibrations": "calculated", "entropy_of_adsorption_J_per_mol_K_at_250_C_and_1_bar": -213, "desorption": {"log10_prefactor_per_second_at_250_C": 19.1, "arrhenius_activation_energy_eV_at_250_C": {"r²SCAN+rVV10": 7.37, "rev-vdW-DF2": 6.9, "optB88-vdW": 6.88}, "log10_rate_constant_per_second": {"r²SCAN+rVV10": [-68.7, -51.9, -40.6, -32.3], "rev-vdW-DF2": [-63.2, -47.4, -36.8, -29.1], "optB88-vdW": [-62.9, -47.2, -36.6, -29.0], "spread": [5.8, 4.7, 4.0, 3.3]}}, "log10_share_of_sites_taken_if_it_did_not_react": {"r²SCAN+rVV10": [0.0, 0.0, 0.0, 0.0], "rev-vdW-DF2": [0.0, 0.0, 0.0, 0.0], "optB88-vdW": [0.0, 0.0, 0.0, 0.0], "spread": [0.0, 0.0, 0.0, 0.0]}}, "reactions": [{"equation": "MoCl₅ → MoCl₃* + Cl* + Cl*, in which further bonds part too", "vibrations": "calculated", "over_its_transition_state_from_the_bound_molecule": {"log10_prefactor_per_second_at_250_C": 12.6, "arrhenius_activation_energy_eV_at_250_C": {"r²SCAN+rVV10": 0.23, "rev-vdW-DF2": 0.22, "optB88-vdW": 0.2}, "log10_rate_constant_per_second": {"r²SCAN+rVV10": [9.9, 10.4, 10.8, 11.0], "rev-vdW-DF2": [10.1, 10.6, 10.9, 11.1], "optB88-vdW": [10.3, 10.7, 11.0, 11.3], "spread": [0.4, 0.3, 0.2, 0.3]}}, "log10_reverse_rate_constant_per_second": {"r²SCAN+rVV10": [3.9, 5.3, 6.3, 7.0], "rev-vdW-DF2": [4.3, 5.6, 6.6, 7.2], "optB88-vdW": [3.8, 5.2, 6.2, 6.9], "spread": [0.5, 0.4, 0.4, 0.3]}, "log10_chance_that_a_colliding_molecule_reacts_before_it_leaves": {"r²SCAN+rVV10": [0.0, 0.0, 0.0, 0.0], "rev-vdW-DF2": [0.0, 0.0, 0.0, 0.0], "optB88-vdW": [0.0, 0.0, 0.0, 0.0], "spread": [0.0, 0.0, 0.0, 0.0]}, "log10_rate_per_site_per_second": {"r²SCAN+rVV10": [4.2, 4.1, 4.0, 3.8], "rev-vdW-DF2": [4.2, 4.1, 3.9, 3.7], "optB88-vdW": [4.2, 4.1, 4.0, 3.9], "spread": [0.0, 0.0, 0.1, 0.2]}}]}, "notes_on_the_results": {"doubts": ["This four-layer slab takes a slight (2×1) distortion, which is calculated and not a measured one."]}, "run_times": ["placing of the adsorbate's starts, by geometry alone: 5 s on 4 vCPUs (AMD EPYC).", "relaxations with a learned potential, and not DFT, 2 runs (102 atoms): 1 to 20 s each on one shared H100.", "anneals by molecular dynamics, and relaxations with a learned potential, and not DFT, 2 runs (102 atoms): 17 to 57 s each on one shared H100.", "search for poses with the learned potential PET-MAD-S 1.6.0 and D3 (102 atoms): 1,170 s on 16 vCPUs (Intel Xeon).", "r²SCAN+rVV10 relaxation, with the learned potential PET-MAD choosing the steps (96 atoms): 198 s on 16 vCPUs (AMD EPYC).", "r²SCAN+rVV10 single point, with a search for lower electronic states (96 atoms): 913 s on 16 vCPUs (AMD EPYC).", "r²SCAN+rVV10 relaxation of a molecule in the DFT code, with the learned potential PET-MAD choosing the steps (6 atoms): 102 s on 8 vCPUs (AMD EPYC).", "r²SCAN+rVV10 single point of a molecule in the DFT code, with a search for lower electronic states (6 atoms): 49 s on 8 vCPUs (AMD EPYC).", "r²SCAN+rVV10 relaxation, with the learned potential PET-MAD choosing the steps, 7 runs (102 atoms): 730 to 2,749 s each on 32 vCPUs (AMD EPYC, Intel Xeon).", "r²SCAN+rVV10 single point, with a search for lower electronic states, 5 runs (102 atoms): 372 to 693 s each on 32 vCPUs (AMD EPYC, Intel Xeon).", "search for the step's paths with the learned potential PET-MAD and D3(BJ) (102 atoms): 3,328 s on 16 vCPUs (AMD EPYC).", "r²SCAN+rVV10 search for saddles and their ends in the DFT code, with the learned potential PET-MAD choosing the steps (102 atoms): 15,872 s on 32 vCPUs (AMD EPYC).", "rev-vdW-DF2 single point of a molecule in the DFT code, with a search for lower electronic states (6 atoms): 35 s on 8 vCPUs (AMD EPYC).", "optB88-vdW single point of a molecule in the DFT code, with a search for lower electronic states (6 atoms): 52 s on 8 vCPUs (AMD EPYC).", "RPBE single point of a molecule in the DFT code, with a search for lower electronic states (6 atoms): 34 s on 8 vCPUs (Intel Xeon).", "rev-vdW-DF2 single point, with a search for lower electronic states (96 atoms): 256 s on 16 vCPUs (AMD EPYC).", "optB88-vdW single point, with a search for lower electronic states (96 atoms): 296 s on 16 vCPUs (AMD EPYC).", "RPBE single point, with a search for lower electronic states (96 atoms): 533 s on 16 vCPUs (Intel Xeon).", "rev-vdW-DF2 single points on 3 structures in the DFT code, with a search for lower electronic states (102 atoms): 621 s on 32 vCPUs (AMD EPYC).", "optB88-vdW single points on 3 structures in the DFT code, with a search for lower electronic states (102 atoms): 706 s on 32 vCPUs (Intel Xeon).", "RPBE single points on 3 structures in the DFT code, with a search for lower electronic states (102 atoms): 1,591 s on 32 vCPUs (Intel Xeon).", "r²SCAN+rVV10 force constants by finite differences in the DFT code, 3 runs (102 atoms): 2,653 to 3,272 s each on 32 vCPUs (AMD EPYC, Intel Xeon).", "r²SCAN+rVV10 force constants by finite differences in the DFT code, 2 runs (96 atoms): 476 to 586 s each on 16 vCPUs (AMD EPYC, Intel Xeon).", "r²SCAN+rVV10 force constants by finite differences in the DFT code (6 atoms): 429 s on 8 vCPUs (AMD EPYC).", "rev-vdW-DF2 single point, with a search for lower electronic states (102 atoms): 296 s on 32 vCPUs (Intel Xeon).", "optB88-vdW single point, with a search for lower electronic states (102 atoms): 164 s on 32 vCPUs (AMD EPYC).", "RPBE single point, with a search for lower electronic states (102 atoms): 637 s on 32 vCPUs (Intel Xeon)."]}